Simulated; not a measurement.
{"formula": "K2IrS2", "space_group": "Immm", "property": "band gap", "method": {"name": "HSE06, without phonons or spin–orbit coupling", "program": "dft", "known_error": "In our tests HSE06 left no gap in two magnets that are measured to have one of about 1 eV or more."}, "notes": ["The calculation keeps the crystal's symmetry, so it could miss a gap that needs orbitals or charges to order, or atoms to pair.", "Spin–orbit coupling, which is left out, can open a gap in a partly filled 4d or 5d shell.", "An atomic sphere holds only a third to three quarters of a 4d or 5d ion's spin."], "caution": "Some of these results are doubtful; see the notes after them.", "values": {"band_gap_eV": 0.0, "sizes_of_the_largest_moments_within_atomic_spheres_μB": {"Ir": 0.55, "S": 0.1}}, "structure": {"cell": {"a": 3.622, "b": 7.079, "c": 9.386}, "sites": [["K", "4i", 0, 0, 0.3114], ["Ir", "2b", 0, 0.5, 0.5], ["S", "4g", 0, 0.2087, 0]], "relaxed_in": "r²SCAN", "starting_structure": "a calculated one from the Alexandria database"}, "ground_state": {"method": "r²SCAN", "program": "dft", "energy_above_hull_meV_per_atom": 64, "band_gap_eV": 0.0, "band_gap_with_spin_orbit_eV": 0.0, "magnetic_order": "antiferromagnetic", "kind_of_order_is_decided_in_this_method": false}, "notes_on_the_results": {"notes": ["The bands touch, cross or nearly do, so any gap is under 0.05 eV.", "The band edges aren't followed once the gap has closed, so how far the bands overlap or have crossed is unknown.", "HSE06's state is the lower of two that were found with the d or f orbitals filled differently, by 18 meV per atom.", "The remaining notes are on the crystal's structure and ground state.", "The magnetic order is undecided, since the lowest states are too close to rank with confidence. DFT often gives a metal weak moments that the real one lacks, so this one's may not be real."]}, "run_times": {"this_property": ["HSE06 single point with band energies, 4 runs (10 atoms, 72 k-points, spin-polarised): from 54 s to 1.9 min (both of those: bands at 9 k-points) on 16 vCPUs (Intel Xeon), summing to 5.4 min.", "PBEsol+U single point, 2 runs (10 atoms, 12 k-points, spin-polarised): 6 to 11 s each on 4 vCPUs (Intel Xeon).", "PBEsol+U search for the lowest filling of the orbitals (10 atoms, 12 k-points, spin-polarised, light settings): 50 s on 4 vCPUs (Intel Xeon).", "Together these used 91 vCPU-minutes."]}}